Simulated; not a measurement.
{"property": "core-level binding energies and their shifts (XPS)", "surface": "bare Co(0001)", "species": "AlEt3 (triethylaluminium), after a reaction on the surface. It is split into C4H10Al (bonded to the surface's Co) and C2H5 (bonded to the surface's Co). Within the adsorbate 1 Al–C bond opened.", "structure_from": "r²SCAN+rVV10 in our DFT code relaxed it, after a search with a learned potential. That search was for the whole adsorbate and met this product on the way, so other products may lie lower, and the barrier to it wasn't calculated. In that functional it lies at -2.30 eV from the clean slab and the free adsorbate.", "series": ["Core levels of the products of the adsorption of compounds of Al on bare Co(0001), changing the ligands", "Core levels of the products of the adsorption of AlEt3 on the close-packed faces of bare metals, changing the metal", "Core levels of the products of the adsorption of AlEt3 on the metals, nitrides and oxides that meet in selective deposition, changing the surface"], "slab": "The slab was cut from the bulk crystal, with 4 atomic layers. The lowest 2 are held at the bulk's places. Here its cell has 64 Co, Al, 6 C and 15 H in all, on 0.84 nm², which makes 1.19 of the added species per nm².", "definition": "A binding energy is the energy that takes one electron out of that atom's core shell, with the other electrons relaxed and the nuclei held, as in the main line of an X-ray photoelectron spectrum (XPS). It counts from the Fermi level. For a shift from a gas, the clean face's work function is added. A shift is this line less the other, so that a positive one is a higher binding energy. Its initial-state part is the change in the depth of the shell's Kohn–Sham level without a hole, and its final-state part is the rest, which is negative where the hole is better screened. Satellites, multiplets and vibrations are left out.", "method": "Plane-wave PAW DFT in VASP 6.6.1, in r²SCAN, RPBE and PBEsol, all on that one structure, with a cutoff of 450 eV, real-space projectors, Gaussian smearing of 0.15 eV, a shifted 3×3 mesh, and the Coulomb kernel cut off across the vacuum. The PAW files are Co, Al_GW, C and H. Each energy is the difference of two self-consistent total energies, with and without the hole (ΔSCF). The hole is spherical and has no spin, and the rest of the core is frozen. The runs are spin-polarised, with a free moment. The electron goes to the Fermi level. Our own classical correction, for a charge and its mirror image with the calculated dipole, takes out the repulsion of the hole's periodic images. Charges are Bader's, from critic2, and count the hole's own. They're only a rough guide to a shift, since a hole makes its atom's basin swell, and the border between two atoms of one element moves easily. So a species' gain of Bader electrons overstates what the hole draws from the slab, most of all where its atom is bonded to the surface. A bond here is a distance within about 0.4 Å of the sum of two covalent radii. For H that is 0.3 Å, so a line's fragment may be named without an H that bridges to the surface.", "scale": "The calculation gives only differences, so each functional is made to match one measured line of each element, which no shift depends on: Al 2p3/2 at 72.7 eV from the Fermi level in aluminium (as given by Preobrajenski et al., 2021); C 1s at 290.84 eV in CH4 gas (as given by Wang and Chong, 2025); Co 2p3/2 at 778.06 eV from the Fermi level in CoTe₂ (as given by Shelke et al., 2025).", "known_errors": "Our lab check was on faces of metals, clean and with atoms or small molecules. r²SCAN missed 19 measured shifts of the substrate's own top atoms by 0.07 eV on average, or 20% of their mean size (RPBE by 0.06 eV and PBEsol by 0.06 eV), and by 0.1 at most, and had the right sign in 15 of the 15 of 0.2 eV or more. It missed 34 binding energies by 0.20 eV on average, or 0.05% (RPBE by 0.26 eV and PBEsol by 0.27 eV), and by 0.7 at most. In a change of those from one species or surface to another it missed by 0.29 eV, or 23% of the changes' mean size. That met our own marks. It had no case like this one, with such a species on this sort of substrate, so these values' errors may be larger. The scale of Al and Co is set in a metallic crystal, and carries over to other materials less well. On such scales r²SCAN's binding energies of gases were off from measurements by -0.1 to +0.1 eV for Sn, -1.2 to -0.3 eV for Ti, -1.1 to -0.3 eV for Cr, +0.3 to +0.4 eV for Fe and +0.2 to +0.9 eV for Co (at most 0.3%), and no other element was tested. A distance between such a line and another element's has that error too, and shifts between like compounds should be surer. On the molecules by which we chose the PAW files, r²SCAN's shifts differed on average from those of all-electron PySCF, whose whole core relaxes, by 0.15 eV for Al (6%; 6 molecules; 0.09 eV in the final-state part alone), 0.05 eV for C (1%; 10 molecules; 0.03 eV in the final-state part alone) and 0.04 eV for Co (5%; 2 molecules; 0.17 eV in the final-state part alone). In tests on Al, Cu or Ru, a line moved by 0.02 eV on average and 0.07 at most with the holes twice as far apart, at the same coverage (6 holes, in PBEsol); by 0.01 eV on average and 0.02 at most with a finer k-mesh (6 holes, in PBEsol); by 0.04 eV on average and 0.14 at most with a cutoff of 600 eV and exact projectors (6 holes, in r²SCAN). At the top of a tall species the holes' distance moved one by 0.11 eV. No thicker slab of a metal was tested. No shift of a surface species from a free molecule was checked against measurements, and such a one also has the error of the face's vacuum level. The lines are for this coverage, and include the field of the species in the other cells. In three PBEsol tests outside metals, a quarter of the coverage moved a line by 0.14 to 0.37 eV, or 14 to 27% of the species' change to the vacuum level. A line also depends on its structure: bonds 0.02 Å shorter moved one molecule's Hf 4f by 0.22 eV.", "substrate": {"about": "Its own lines are of a hole in a supercell of 36 atoms of the bulk crystal, at the slab's calculated lattice. The scales' crystals have lattices of their own, so even a pure metal's line can differ a little from the one that sets its scale.", "binding_energy_eV": {"Co 2p3/2": {"r²SCAN": 778.42, "RPBE": 778.29, "PBEsol": 778.35}}, "clean_face's_work_function_eV": {"r²SCAN": 5.01, "RPBE": 4.78, "PBEsol": 5.1}, "work_function_with_the_species_in_r²SCAN_eV": 3.99}, "lines": [{"line": "Al 2p3/2", "atom": "Al1", "which_is": "Al in C4H10Al, bonded to 2 C, and to 3 Co of the surface", "atoms_like_it_with_itself": 1, "bond_lengths_ang": {"C": [1.98, 2.03], "surface Co": [2.49, 2.49, 2.5]}, "height_over_the_clean_face's_outermost_heavy_atom_ang": 2.1, "binding_energy_eV": {"r²SCAN": 72.18, "RPBE": 72.21, "PBEsol": 72.19}, "shifts": [{"from": "free AlEt3's Al bonded to 3 C", "eV": {"r²SCAN": -1.71, "RPBE": -1.86, "PBEsol": -1.58}, "initial-state_part_in_r²SCAN_eV": 1.33, "final-state_part_in_r²SCAN_eV": -3.04}], "in_r²SCAN": {"bader_charge_without_and_with_the_hole_e": [2.0, 1.16], "species'_gain_of_bader_electrons_with_the_hole": 1.57, "correction_for_the_hole's_images_already_included_eV": -0.01}}, {"line": "C 1s", "atom": "C2", "which_is": "C in C2H5, bonded to 2 H and C, and to 3 Co of the surface", "atoms_like_it_with_itself": 1, "bond_lengths_ang": {"H": [1.11, 1.11], "C": [1.53], "surface Co": [2.16, 2.18, 2.19]}, "height_over_the_clean_face's_outermost_heavy_atom_ang": 1.7, "binding_energy_eV": {"r²SCAN": 284.09, "RPBE": 284.22, "PBEsol": 284.3}, "shifts": [{"from": "free AlEt3's C bonded to 2 H, C and Al", "eV": {"r²SCAN": -0.26, "RPBE": -0.33, "PBEsol": -0.08}, "initial-state_part_in_r²SCAN_eV": 2.84, "final-state_part_in_r²SCAN_eV": -3.1}], "in_r²SCAN": {"bader_charge_without_and_with_the_hole_e": [-0.39, -1.18], "species'_gain_of_bader_electrons_with_the_hole": 0.69, "correction_for_the_hole's_images_already_included_eV": 0.0}}, {"line": "C 1s", "atom": "C3", "which_is": "C in C2H5, bonded to 3 H and C, and to Co of the surface", "atoms_like_it_with_itself": 1, "bond_lengths_ang": {"H": [1.09, 1.09, 1.13], "C": [1.53], "surface Co": [2.36]}, "height_over_the_clean_face's_outermost_heavy_atom_ang": 2.5, "binding_energy_eV": {"r²SCAN": 284.74, "RPBE": 284.75, "PBEsol": 284.71}, "shifts": [{"from": "free AlEt3's C bonded to 3 H and C", "eV": {"r²SCAN": -0.59, "RPBE": -0.77, "PBEsol": -0.56}, "initial-state_part_in_r²SCAN_eV": 2.16, "final-state_part_in_r²SCAN_eV": -2.75}], "in_r²SCAN": {"bader_charge_without_and_with_the_hole_e": [0.0, -1.1], "species'_gain_of_bader_electrons_with_the_hole": 0.59, "correction_for_the_hole's_images_already_included_eV": -0.02}}, {"line": "C 1s", "atom": "C4", "which_is": "C in C4H10Al, bonded to 2 H, C and Al", "atoms_like_it_with_itself": 1, "bond_lengths_ang": {"H": [1.1, 1.1], "C": [1.53], "Al": [1.98]}, "height_over_the_clean_face's_outermost_heavy_atom_ang": 3.7, "doubt": "With a hole in every cell the work function is under 2 eV, so the species probably draws too many electrons. In one such test, putting the holes twice as far apart cut those by 30%, and the line by 0.11 eV.", "binding_energy_eV": {"r²SCAN": 283.51, "RPBE": 283.58, "PBEsol": 283.6}, "shifts": [{"from": "free AlEt3's C bonded to 2 H, C and Al", "eV": {"r²SCAN": -0.84, "RPBE": -0.98, "PBEsol": -0.77}, "initial-state_part_in_r²SCAN_eV": 1.1, "final-state_part_in_r²SCAN_eV": -1.94}], "in_r²SCAN": {"bader_charge_without_and_with_the_hole_e": [-0.65, -1.29], "species'_gain_of_bader_electrons_with_the_hole": 0.68, "correction_for_the_hole's_images_already_included_eV": -0.14}}, {"line": "C 1s", "atom": "C5", "which_is": "C in C4H10Al, bonded to 2 H, C and Al", "atoms_like_it_with_itself": 1, "bond_lengths_ang": {"H": [1.1, 1.11], "C": [1.53], "Al": [2.03]}, "height_over_the_clean_face's_outermost_heavy_atom_ang": 2.7, "binding_energy_eV": {"r²SCAN": 283.23, "RPBE": 283.28, "PBEsol": 283.33}, "shifts": [{"from": "free AlEt3's C bonded to 2 H, C and Al", "eV": {"r²SCAN": -1.12, "RPBE": -1.27, "PBEsol": -1.05}, "initial-state_part_in_r²SCAN_eV": 1.56, "final-state_part_in_r²SCAN_eV": -2.68}], "in_r²SCAN": {"bader_charge_without_and_with_the_hole_e": [-0.65, -1.3], "species'_gain_of_bader_electrons_with_the_hole": 0.64, "correction_for_the_hole's_images_already_included_eV": -0.04}}, {"line": "C 1s", "atom": "C6", "which_is": "C in C4H10Al, bonded to 3 H and C", "atoms_like_it_with_itself": 2, "bond_lengths_ang": {"H": [1.09, 1.09, 1.1], "C": [1.53]}, "height_over_the_clean_face's_outermost_heavy_atom_ang": 3.5, "binding_energy_eV": {"r²SCAN": 284.29, "RPBE": 284.32, "PBEsol": 284.25}, "shifts": [{"from": "free AlEt3's C bonded to 3 H and C", "eV": {"r²SCAN": -1.04, "RPBE": -1.19, "PBEsol": -1.02}, "initial-state_part_in_r²SCAN_eV": 0.92, "final-state_part_in_r²SCAN_eV": -1.96}], "in_r²SCAN": {"bader_charge_without_and_with_the_hole_e": [0.0, -1.09], "species'_gain_of_bader_electrons_with_the_hole": 0.52, "range_of_the_like_atoms'_initial-state_shifts_from_this_one_eV": [0.0, 0.31], "correction_for_the_hole's_images_already_included_eV": -0.12}}, {"line": "Co 2p3/2", "atom": "Co7", "which_is": "surface Co bonded to 9 Co, and to 2 C of the species", "atoms_like_it_with_itself": 1, "bond_lengths_ang": {"Co": "2.48 to 2.52", "species C": [2.16, 2.36]}, "height_over_the_clean_face's_outermost_heavy_atom_ang": 0.2, "doubt": "The atom has a moment, so its measured line is split by the hole's spin, and this is only about the mean of those parts.", "binding_energy_eV": {"r²SCAN": 778.37, "RPBE": 778.17, "PBEsol": 778.21}, "shifts": [{"from": "the substrate's own line", "eV": {"r²SCAN": -0.05, "RPBE": -0.12, "PBEsol": -0.14}, "initial-state_part_in_r²SCAN_eV": -0.15, "final-state_part_in_r²SCAN_eV": 0.1}], "in_r²SCAN": {"bader_charge_without_and_with_the_hole_e": [0.15, 0.03], "moment_without_and_with_the_hole_muB": [1.79, 0.46], "correction_for_the_hole's_images_already_included_eV": 0.0}}, {"line": "Co 2p3/2", "atom": "Co8", "which_is": "surface Co bonded to 9 Co, and to Al of the species", "atoms_like_it_with_itself": 3, "bond_lengths_ang": {"Co": "2.38 to 2.50", "species Al": [2.49]}, "height_over_the_clean_face's_outermost_heavy_atom_ang": 0.0, "doubt": "The atom has a moment, so its measured line is split by the hole's spin, and this is only about the mean of those parts.", "binding_energy_eV": {"r²SCAN": 778.37, "RPBE": 778.18, "PBEsol": 778.21}, "shifts": [{"from": "the substrate's own line", "eV": {"r²SCAN": -0.05, "RPBE": -0.11, "PBEsol": -0.14}, "initial-state_part_in_r²SCAN_eV": -0.12, "final-state_part_in_r²SCAN_eV": 0.07}], "in_r²SCAN": {"bader_charge_without_and_with_the_hole_e": [-0.39, -0.39], "moment_without_and_with_the_hole_muB": [1.7, 0.42], "correction_for_the_hole's_images_already_included_eV": 0.0}}, {"line": "Co 2p3/2", "atom": "Co9", "which_is": "surface Co bonded to 9 Co, and to C of the species", "atoms_like_it_with_itself": 2, "bond_lengths_ang": {"Co": "2.42 to 2.51", "species C": [2.19]}, "height_over_the_clean_face's_outermost_heavy_atom_ang": 0.1, "doubt": "The atom has a moment, so its measured line is split by the hole's spin, and this is only about the mean of those parts.", "binding_energy_eV": {"r²SCAN": 778.39, "RPBE": 778.18, "PBEsol": 778.22}, "shifts": [{"from": "the substrate's own line", "eV": {"r²SCAN": -0.03, "RPBE": -0.12, "PBEsol": -0.13}, "initial-state_part_in_r²SCAN_eV": -0.07, "final-state_part_in_r²SCAN_eV": 0.04}], "in_r²SCAN": {"bader_charge_without_and_with_the_hole_e": [0.1, -0.01], "moment_without_and_with_the_hole_muB": [1.81, 0.48], "correction_for_the_hole's_images_already_included_eV": 0.0}}], "agreement_of_the_functionals": {"shifts_whose_sign_they_agree_on": 5, "shifts_whose_sign_they_disagree_on": 0, "other_shifts_within_0.1_eV_of_zero_in_one_or_more": 4, "their_mean_span": "0.18 eV, or 29% of the shifts' mean size"}, "clean_face's_top_atoms'_binding_energies_in_r²SCAN_eV": ["Co bonded to 9 Co, 0.0 Å deep: 778.28", "Co bonded to 12 Co, 1.9 Å deep: 778.47"], "structure": {"about": "In Å, with z along the outward normal. The atoms with lines are numbered, and the rest of the species and the slab's nearest atoms follow.", "cell_ang": [[9.853, 0.0, 0.0], [-4.927, 8.533, 0.0], [0.0, 0.0, 21.0]], "atoms": ["Al1 0.00 0.00 0.00", "C2 -6.40 3.68 -0.35", "C3 -5.29 3.03 0.47", "C4 1.04 -0.53 1.60", "C5 -1.67 1.00 0.60", "C6 2.16 -1.55 1.40", "Co7 -5.08 2.94 -1.89", "Co8 -0.15 -1.34 -2.09", "Co9 -6.30 5.09 -2.02", "C -1.28 2.25 1.38", "H -2.12 2.68 1.93", "H -0.49 2.05 2.11", "H -0.90 3.04 0.71", "H -2.50 1.25 -0.09", "H -2.11 0.23 1.24", "H -5.65 2.17 1.03", "H -4.43 2.61 -0.14", "H -4.80 3.74 1.13", "H -7.38 3.24 -0.06", "H -6.50 4.76 -0.06", "H 1.78 -2.50 1.00", "H 2.90 -1.19 0.67", "H 2.69 -1.78 2.32", "H 1.45 0.39 2.02", "H 0.32 -0.89 2.34", "Co -7.56 2.92 -2.02", "Co -1.39 0.81 -1.90", "Co -0.17 -2.76 -4.01", "Co -1.39 -0.59 -3.98", "Co 1.08 -0.62 -4.02", "Co -6.32 3.65 -3.96", "Co 2.29 -1.32 -2.06", "Co -7.53 7.19 -2.08", "Co 1.10 -3.43 -2.10", "Co -7.54 5.79 -4.00", "Co 1.09 0.80 -2.10", "Co -3.86 0.79 -2.12", "Co -2.62 2.96 -2.13", "Co -8.80 5.09 -2.11", "Co -5.09 1.54 -3.98", "Co -6.33 0.77 -2.10", "Co -3.88 3.64 -3.98", "Co -9.99 2.93 -2.09", "Co -5.08 -1.32 -2.09", "Co 2.30 -2.75 -4.01", "Co -10.03 1.51 -3.98", "Co -8.78 3.65 -4.00", "Co 3.54 -3.47 -2.09", "Co 2.31 1.53 -4.01"]}, "run_times": ["the ground state of a slab in VASP, in PBEsol and then RPBE and then r²SCAN (86 atoms): 3,612 s on 16 vCPUs (AMD EPYC).", "a core hole of a slab in VASP, in PBEsol and then RPBE and then r²SCAN, 9 runs (86 atoms): 3,838 to 7,860 s each on 16 vCPUs (AMD EPYC, Intel Xeon)."]}